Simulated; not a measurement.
{"formula": "BaB2Te2S6", "space_group": "P-1", "property": "orbital make-up of the electronic states", "method": {"name": "r²SCAN+rVV10, with Löwdin's projections of the states", "program": "our DFT code", "known_error": "In our tests on 61 crystals, our DFT code and VASP agreed within 0.05 eV on a centre and 1 point on a share nine times in ten, but another choice of orbitals often changes a share by 10 to 60% of itself, and typically moves a centre by 0.1 eV, or by 0.3 for an early metal's d and 0.7 for a metal's p."}, "notes": ["Our DFT code projects the states on free atoms' orbitals, made orthogonal by Löwdin's method, and our own script averages over energy, so counts and shares are approximate.", "A shell's centre is the mean energy of the middle 80% of its filled states, over all its element's atoms, and its marks are the means around their 10% and 90% points. Its count includes its share of the bonds, so a formally empty shell has one too.", "Energies are from the valence-band top, and states are counted down to −17 eV. A shell may have gaps between its marks, so its centre is a mean and needn't be a level. Weight in a distant band can pull a mark far out, and the centre too.", "The shares of the highest filled and the lowest empty state are means over any states that are degenerate with them. Those within 0.3 eV can differ, since a flatter band nearby can outweigh that state.", "The rest of the states lies in shells that aren't named, such as most elements' outer s, or in no orbital, as between the atoms. Most metals' empty p shells aren't projected on, so their neighbours' counts and shares take in part of that weight.", "The empty d shell of Ba is projected on for the shares, and not for the counts.", "The d shell of Ba is wide enough to take in part of the neighbours' states, so its weight in the filled states can be too high.", "These states are calculated without spin–orbit coupling, which would split Ba 5p and Te 5p.", "The remaining notes are on the crystal's structure and ground state.", "Without spin–orbit coupling, a narrow gap in r²SCAN+rVV10 of a compound of Sb, Te, Hg or Tl can be too wide as well as too narrow."], "caution": "The crystal's structure or ground state is in some doubt; see the notes after the results.", "structure": {"cell": {"a": 4.653, "b": 5.493, "c": 12.737, "alpha": 91.26, "beta": 100.47, "gamma": 66.55}, "sites": [["Ba", "1a", 0, 0, 0], ["B", "2i", 0.5313, 0.1859, 0.2121], ["Te", "2i", 0.1554, 0.1237, 0.5795], ["S", "2i", 0.2462, 0.1724, 0.7802], ["S", "2i", 0.3642, 0.3649, 0.0873], ["S", "2i", 0.5118, 0.325, 0.3448]], "relaxed_in": "r²SCAN+rVV10", "starting_structure": "a calculated one from the Alexandria database"}, "values": {"filled_shells": {"Ba 5p": {"electrons_per_atom": 6.0, "centre_eV": -12.42, "lower_mark_eV": -13.3, "upper_mark_eV": -11.9}, "B 2p": {"electrons_per_atom": 2.3, "centre_eV": null, "lower_mark_eV": null, "upper_mark_eV": -2.4}, "Te 5s": {"electrons_per_atom": 1.9, "centre_eV": -11.28, "lower_mark_eV": -15.3, "upper_mark_eV": -6.5}, "Te 5p": {"electrons_per_atom": 3.6, "centre_eV": -3.34, "lower_mark_eV": null, "upper_mark_eV": -0.6}, "S 3p": {"electrons_per_atom": 4.5, "centre_eV": -2.98, "lower_mark_eV": -6.3, "upper_mark_eV": -0.9}}, "shares_within_0.3_eV_of_the_valence_band_top_percent": {"Te 5p": 50, "S 3p": 43, "B 2p": 1, "Ba 5d": 1, "Te 5s": 1, "the rest": 3}, "shares_within_0.3_eV_of_the_conduction_band_bottom_percent": {"Te 5p": 50, "S 3p": 38, "Ba 5d": 2, "B 2p": 2, "Te 5s": 1, "the rest": 7}, "shares_of_the_highest_filled_state_percent": {"Te 5p": 53, "S 3p": 40, "Ba 5d": 2, "B 2p": 1, "Te 5s": 1, "the rest": 4}, "shares_of_the_lowest_empty_state_percent": {"Te 5p": 48, "S 3p": 43, "Te 5s": 2, "B 2p": 1, "the rest": 7}}, "ground_state": {"method": "r²SCAN+rVV10", "program": "our DFT code", "energy_above_hull_meV_per_atom": 119, "magnetic_order": "none"}, "notes_on_the_results": {"notes": ["Part of B 2p lies far down, among the s bands, which pull its lower mark down to −13.5 eV, and can pull its centre too, which comes out at −6.77 eV, so neither is given as a value.", "Part of Te 5p lies far down, among the s bands, which pull its lower mark down to −8.0 eV, so that isn't given as a value.", "The highest energy at which Ba 5p holds most of the states is −11.77 eV, and the next band begins 0.25 eV above that.", "The remaining notes are on the crystal's structure and ground state.", "The crystal's relaxation moved far from the starting structure."]}, "run_times": {"this_property": ["Our DFT code, r²SCAN+rVV10 single point with density of states, 2 runs (11 atoms, 126 k-points, 715-point k-mesh for the density of states): 37 to 44 s each on 16 vCPUs (AMD EPYC).", "Of these, the runs added for the analysis of the shells (methods run: r²SCAN+rVV10) used 12 vCPU-minutes.", "Of these, the runs added for the analysis of the band edges (methods run: r²SCAN+rVV10) used 9.9 vCPU-minutes.", "A calculation may also rest on runs that weren't added for it."]}}